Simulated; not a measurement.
{"material": "R-3c LaCuO₃(01-12) on C2/m CuAl(10-1)", "family": "joints between two conductors", "design": {"substrate": "CuAl", "film": "LaCuO3", "fit": 1}, "method": "One abrupt interface between two stoichiometric slabs in vacuum, at 0 K, with the film strained to the substrate. Indices are on the axes of each space group's standard setting. Each crystal was relaxed beforehand in r²SCAN+rVV10 in VASP. The learned potential PET-MAD ranked its faces and endings, and with D3 chose the arrangement, and but for magnetic metals and some other magnets set the film's thinning and inner displacements and each slab's far face, which DFT holds as they are. r²SCAN+rVV10 in our DFT code (PAW, 480 eV, dipole correction) relaxed up to 6 Å on each side of the interface, and the same atoms of each slab alone, for up to three pairs of endings. The values are those of the pair with the highest work of separation less the cost of its two cuts, which is the potential's less what the bare slabs gain in DFT.", "check_against_measurements": {"summary": "The works were compared with published values for 30 pairs. The 6 pairs of solid elements, whose values rest on estimated surface energies, were 0.27 J/m² off (root mean square), but the 24 of a metal on a carbide, nitride or boride, mostly measured as liquid drops and then raised by 28% (the median by which the solid metals' calculated surface energies exceed their liquids' measured surface tensions), were 1.3 J/m² too high on average, and their differences hardly beat predicting none (1.15 against 1.26 J/m²). The work functions of 41 faces, nearly all of elements, were 0.31 eV off, and 0.11 eV too low on average. Works between other compounds, and the distance, are unchecked. About a fifth of the library was added after this comparison: most of its magnets, ordered alloys and semimetals, every crystal of over 24 atoms, and those with Pr, Nd or a noble gas.", "properties": {"work of separation": {"bar": "missed, with an error in a change of 1.18 J/m², against a bar of 0.45 and 1.44 for predicting no change", "least_change_taken_as_resolved": "1.45 J/m²"}, "contact potential": {"bar": "missed, with an error in a change of 0.41 eV, against a bar of 0.30 and 0.82 for predicting no change", "least_change_taken_as_resolved": "0.45 eV"}}}, "warnings": ["Nothing tests how far the two crystals would react in time, or whether this interface could be grown. Other faces, endings or oxygen contents can give very different values."], "caution": "Some of these results are doubtful; see the notes after them.", "substrate": {"formula": "CuAl", "space_group": "C2/m", "lattice_lengths_A": [11.932, 4.062, 6.834], "face": "(10-1)", "cells_in_the_ending": 1, "outer_planes_before_relaxing": "Al, CuAl at 0.9 Å, Al at 1.3 Å, Cu₃Al at 2.1 Å", "on_the_relaxed_bare_face": "each element's outermost atom lies at a depth of 0.0 Å for Al and 0.9 Å for Cu", "bare_work_function_eV": 4.36}, "film": {"formula": "LaCuO3", "space_group": "R-3c", "lattice_lengths_A": [5.47, 5.47, 13.144], "face": "(01-12)", "cells_in_the_ending": 1, "outer_planes_before_relaxing": "Cu₂O₂, O₂ at 0.4 Å, La₂O₂ at 2.1 Å", "on_the_relaxed_bare_face": "each element's outermost atom lies at a depth of 0.0 Å for Cu, 0.1 Å for O and 1.8 Å for La", "note": "The lattice lengths are the unstrained crystal's, and the bare levels the strained film's.", "bare_work_function_eV": 6.41}, "fit": "4 cells of LaCuO₃(01-12) on 3 of CuAl(10-1), with [01-1-1] along [111], in 119.4 Å² and 240 atoms; the film is strained by +4.3% and −3.2% in the plane and −0.2% along its normal", "values": {"work_of_separation_J_per_m2": 6.2, "shortest_distance_across_A": 1.7, "contact_potential_eV": 2.05}, "standard_errors": {}, "definitions": {"work_of_separation_J_per_m2": "The energy to part the interface into two relaxed slabs, with the film still strained.", "shortest_distance_across_A": "The shortest distance between an atom of the substrate and one of the film.", "contact_potential_eV": "The film's work function less the substrate's, on the bare faces that join."}, "search": ["the learned potential PET-MAD, with D3's dispersion, relaxed 96 placings of 6 pairs of endings, and has a work of separation of 6.46 J/m² for this one", "CuAl ends, before relaxing and in one cell of its face, in Al, CuAl at 0.9 Å, Al at 1.3 Å, Cu₃Al at 2.1 Å", "LaCuO₃ ends, before relaxing and in one cell of its face, in Cu₂O₂, O₂ at 0.4 Å, La₂O₂ at 2.1 Å"], "other_endings": ["in the same DFT with CuAl ending in CuAl, Al at 0.5 Å, Cu₃Al at 1.3 Å, Al at 2.1 Å, which ranks 0.55 J/m² behind: contact potential +1.94 eV and work of separation 5.64 J/m², with a bare work function of 4.47 eV for CuAl and O–Al nearest across (its joined cell's furthest atom, of O, moved 2.45 Å; less sure, for a rearranged joined cell, a rearranged bare slab and the start of a reaction or of mixing)", "in the same DFT with CuAl ending in Cu, Al at 0.3 Å, Cu₃Al at 1.1 Å, Al at 1.9 Å, which ranks 1.33 J/m² behind: contact potential +2.03 eV and work of separation 4.90 J/m², with a bare work function of 4.38 eV for CuAl and O–Al nearest across (its joined cell's furthest atom, of O, moved 2.14 Å; less sure, for a rearranged joined cell and the start of a reaction or of mixing)"], "bonding": "shortest distance across 1.70 Å (O–Al, the film's atom first); contacts within 1.17 times their covalent radii and 0.7 Å of both atoms' shortest: O–Al 20.1 per nm² at 1.70–1.89 Å, O–Cu 6.7 per nm² at 1.96–2.29 Å, Cu–Cu 2.5 per nm² at 2.50–2.72 Å", "structure": {"cell_A": [[4.062, 9.795, 0.0], [-12.187, 0.0, 0.0], [0.0, 0.0, 38.4]], "symbols": "Cu Al Cu Cu Al Cu Al Cu Al Al Cu Al Cu Cu Al Cu Al Cu Al Al Cu Al Cu Cu Al Cu Al Cu Al Al Cu Al Cu Cu Al Cu Al Cu Al Al Cu Al Cu Cu Al Cu Al Cu Al Al Cu Al Cu Cu Al Cu Al Cu Al Al Cu Al Cu Cu Al Cu Al Cu Al Al Cu Al Cu Cu Al Cu Al Cu Al Al Cu Al Cu Cu Al Cu Al Cu Al Al Cu Al Cu Cu Al Cu Al Cu Al Al Cu Al Cu Cu Al Cu Al Cu Al Al Cu Al Cu Cu Al Cu Al Cu Al Al La La O O O O Cu Cu O O La La O O O O Cu Cu O O La La O O O O Cu Cu O O La La O O O O Cu Cu O O La La O O O O Cu Cu O O La La O O O O Cu Cu O O La La O O O O Cu Cu O O La La O O O O Cu Cu O O La La O O O O Cu Cu O O La La O O O O Cu Cu O O La La O O O O Cu Cu O O La La O O O O Cu Cu O O", "substrate_atoms": 120, "positions_from_the_learned_potential_A": [[-6.09, 6.04, 6.97], [-6.09, 8.54, 7.48], [-4.06, 7.26, 7.78], [-4.06, 9.78, 8.03], [-4.06, 4.83, 7.67], [-4.06, 2.51, 8.26], [-6.09, 1.27, 8.63], [-6.09, 3.86, 8.85], [-6.09, 6.32, 9.33], [-4.06, 8.22, 9.99], [-4.06, 1.04, 10.27], [-4.06, 3.77, 10.44], [-6.09, 2.4, 11.12], [-6.1, 4.89, 11.33], [-6.09, 0.01, 11.24], [-6.09, 7.44, 11.5], [-8.12, 6.12, 12.09], [-8.12, 8.75, 12.4], [-8.12, 1.55, 12.61], [-6.09, 3.39, 13.37], [-6.09, 5.98, 13.58], [-6.09, 8.61, 13.89], [-8.12, 7.3, 14.53], [-8.12, 0.01, 14.76], [-8.11, 4.93, 14.71], [-8.13, 2.52, 14.83], [-6.11, 1.18, 15.59], [-6.11, 3.83, 15.68], [-6.1, 6.51, 15.97], [-8.06, 8.33, 16.81], [-4.11, 1.1, 17.07], [-4.1, 3.68, 17.21], [-6.1, 2.42, 17.97], [-6.15, 4.92, 17.8], [-5.93, 0.01, 18.59], [-6.11, 7.38, 18.17], [-7.99, 5.97, 19.45], [3.4, 8.68, 19.65], [-8.33, 1.36, 19.85], [-5.85, 4.26, 20.12], [-2.03, 6.04, 6.97], [-2.03, 8.54, 7.48], [0.0, 7.26, 7.78], [-0.0, 9.78, 8.03], [-0.0, 4.83, 7.67], [0.0, 2.51, 8.26], [-2.03, 1.27, 8.63], [-2.03, 3.86, 8.85], [-2.03, 6.32, 9.33], [-0.0, 8.22, 9.99], [-0.0, 1.04, 10.27], [0.0, 3.77, 10.44], [-2.03, 2.4, 11.12], [-2.03, 4.89, 11.33], [-2.03, 0.01, 11.24], [-2.03, 7.44, 11.5], [-4.06, 6.12, 12.09], [-4.06, 8.75, 12.4], [-4.06, 1.55, 12.61], [-2.03, 3.39, 13.37], [-2.03, 5.98, 13.58], [-2.03, 8.61, 13.89], [-4.06, 7.31, 14.63], [-4.08, 0.03, 14.67], [-4.08, 4.93, 14.68], [-4.07, 2.53, 14.82], [-2.03, 1.2, 15.42], [-2.03, 3.9, 15.66], [-2.03, 6.49, 15.98], [-4.06, 8.36, 16.93], [-0.01, 1.07, 17.17], [0.01, 3.69, 17.24], [-2.07, 2.36, 17.64], [-2.04, 4.89, 17.87], [1.95, 9.66, 17.9], [-2.03, 7.41, 18.2], [-4.03, 5.99, 18.7], [-3.9, 8.4, 19.44], [-4.17, 1.79, 19.82], [-1.7, 3.86, 20.01], [2.03, 6.04, 6.97], [2.03, 8.54, 7.48], [-8.12, 7.26, 7.78], [-8.12, 9.78, 8.03], [-8.12, 4.83, 7.67], [-8.12, 2.51, 8.26], [-10.15, 1.27, 8.63], [-10.16, 3.86, 8.85], [2.03, 6.32, 9.33], [-8.13, 8.22, 9.99], [-8.13, 1.04, 10.27], [-8.12, 3.77, 10.44], [-10.16, 2.4, 11.12], [-10.16, 4.89, 11.33], [-10.15, 0.01, 11.24], [2.03, 7.44, 11.5], [0.0, 6.12, 12.09], [0.0, 8.75, 12.4], [-0.0, 1.55, 12.61], [-10.16, 3.39, 13.37], [2.03, 5.98, 13.58], [2.03, 8.61, 13.89], [-0.0, 7.31, 14.54], [-12.17, 0.03, 14.71], [0.01, 4.93, 14.68], [0.02, 2.54, 14.83], [-10.14, 1.19, 15.57], [-10.14, 3.91, 15.7], [2.02, 6.53, 15.95], [-0.15, 8.4, 16.78], [-8.08, 1.07, 17.21], [-8.11, 3.69, 17.26], [-10.14, 2.43, 17.75], [-10.11, 4.96, 17.94], [-6.14, 9.79, 18.22], [2.18, 7.32, 18.14], [0.04, 6.12, 18.54], [0.9, 8.54, 19.87], [-0.67, 1.48, 19.64], [1.51, 3.88, 20.1], [-8.18, 9.24, 30.98], [-6.91, 5.75, 30.99], [-6.06, 8.34, 31.43], [-8.97, 6.87, 31.38], [1.17, 6.18, 29.62], [1.95, 8.76, 29.49], [-5.73, 8.17, 29.32], [2.86, 6.95, 29.32], [-7.6, 7.71, 29.12], [-8.39, 5.14, 29.18], [-6.74, 5.72, 27.28], [3.87, 9.4, 27.3], [2.58, 7.05, 27.4], [-2.39, 0.75, 27.37], [-7.47, 7.43, 25.55], [-8.66, 5.09, 25.59], [2.86, 6.95, 25.4], [-5.74, 8.19, 25.4], [1.05, 6.49, 25.16], [2.25, 8.86, 25.22], [-8.17, 9.18, 23.59], [-6.8, 5.78, 23.63], [-6.07, 8.13, 23.14], [-8.93, 6.73, 23.27], [1.71, 4.96, 21.41], [1.58, 8.56, 21.78], [-8.1, 3.3, 21.54], [2.07, 6.79, 21.55], [-7.22, 7.49, 19.95], [-7.34, 4.94, 20.79], [-5.14, 1.89, 30.98], [0.2, 8.2, 30.99], [-3.01, 0.99, 31.43], [-1.86, 9.31, 31.38], [-3.9, 8.63, 29.62], [-7.18, 1.41, 29.49], [-2.68, 0.82, 29.32], [-2.22, 9.39, 29.32], [-4.55, 0.37, 29.12], [-1.28, 7.58, 29.18], [0.37, 8.17, 27.28], [-5.27, 2.06, 27.3], [-2.5, 9.5, 27.4], [-7.47, 3.2, 27.37], [-4.39, 0.13, 25.61], [-1.59, 7.63, 25.6], [-2.18, 9.46, 25.43], [-2.66, 0.88, 25.37], [-4.04, 8.98, 25.15], [-6.85, 1.5, 25.28], [-5.31, 2.13, 23.47], [0.22, 8.33, 23.69], [-3.2, 1.34, 23.15], [-1.92, 9.37, 23.19], [-3.86, 8.19, 21.42], [-7.57, 1.39, 21.44], [-0.89, 6.29, 21.54], [-2.32, 9.32, 21.19], [-4.82, 0.17, 20.07], [-0.59, 7.06, 19.87], [-10.21, 4.34, 30.98], [-8.94, 0.85, 30.99], [-8.09, 3.44, 31.43], [-11.0, 1.97, 31.38], [-0.86, 1.28, 29.62], [-0.08, 3.86, 29.49], [-7.76, 3.27, 29.32], [0.83, 2.05, 29.32], [-9.63, 2.82, 29.12], [-10.42, 0.24, 29.18], [-8.77, 0.82, 27.28], [1.84, 4.51, 27.3], [0.55, 2.16, 27.4], [-0.36, 5.65, 27.37], [-9.51, 2.51, 25.56], [-10.73, 0.16, 25.45], [0.83, 2.03, 25.35], [-7.76, 3.29, 25.45], [-0.94, 1.54, 24.93], [0.2, 3.89, 25.23], [-10.2, 4.43, 23.71], [-8.73, 0.91, 23.61], [-7.87, 3.44, 23.41], [-10.75, 2.0, 23.03], [-0.37, 0.38, 20.97], [-0.06, 3.08, 20.19], [-5.77, 7.91, 21.2], [-10.65, 1.06, 21.42], [-9.29, 2.86, 19.92], [-9.74, 0.23, 19.92], [-3.11, 6.79, 30.98], [-1.83, 3.3, 30.99], [-0.98, 5.89, 31.43], [-3.89, 4.42, 31.38], [-5.94, 3.73, 29.62], [-5.15, 6.31, 29.49], [-0.65, 5.72, 29.32], [-4.25, 4.5, 29.32], [-2.52, 5.26, 29.12], [-3.31, 2.69, 29.18], [-1.66, 3.27, 27.28], [-3.23, 6.95, 27.3], [-4.53, 4.61, 27.4], [-5.44, 8.09, 27.37], [-2.37, 5.01, 25.64], [-3.53, 2.65, 25.62], [-4.24, 4.54, 25.47], [-0.67, 5.79, 25.41], [-6.07, 4.09, 25.28], [-4.86, 6.43, 25.27], [-3.22, 7.23, 23.59], [-1.81, 3.46, 23.68], [-1.04, 6.16, 23.39], [-4.08, 4.26, 23.52], [-5.07, 2.88, 20.85], [-4.66, 5.57, 20.28], [-2.0, 0.72, 21.94], [-4.03, 5.01, 21.89], [-2.06, 4.58, 21.5], [-2.42, 2.16, 19.99]], "relaxed_positions_A": [[-6.09, 6.04, 6.97], [-6.09, 8.54, 7.48], [-4.06, 7.26, 7.78], [-4.06, 9.78, 8.03], [-4.06, 4.83, 7.67], [-4.06, 2.51, 8.26], [-6.09, 1.27, 8.63], [-6.09, 3.86, 8.85], [-6.09, 6.32, 9.33], [-4.06, 8.22, 9.99], [-4.06, 1.04, 10.27], [-4.06, 3.77, 10.44], [-6.09, 2.4, 11.12], [-6.1, 4.89, 11.33], [-6.09, 0.01, 11.24], [-6.09, 7.44, 11.5], [-8.12, 6.12, 12.09], [-8.12, 8.75, 12.4], [-8.12, 1.55, 12.61], [-6.09, 3.39, 13.37], [-6.09, 5.98, 13.58], [-6.09, 8.61, 13.89], [-8.11, 7.32, 14.57], [-8.12, 0.01, 14.78], [-8.11, 4.94, 14.73], [-8.13, 2.52, 14.83], [-6.11, 1.18, 15.58], [-6.1, 3.82, 15.71], [-6.08, 6.5, 16.0], [-8.07, 8.3, 16.87], [-4.11, 1.1, 17.04], [-4.1, 3.69, 17.23], [-6.09, 2.41, 17.96], [-6.16, 4.94, 17.84], [-5.91, 0.0, 18.6], [-6.07, 7.39, 18.23], [-7.98, 5.95, 19.48], [3.35, 8.67, 19.73], [-8.32, 1.36, 19.88], [-5.86, 4.27, 20.16], [-2.03, 6.04, 6.97], [-2.03, 8.54, 7.48], [0.0, 7.26, 7.78], [-0.0, 9.78, 8.03], [-0.0, 4.83, 7.67], [0.0, 2.51, 8.26], [-2.03, 1.27, 8.63], [-2.03, 3.86, 8.85], [-2.03, 6.32, 9.33], [-0.0, 8.22, 9.99], [-0.0, 1.04, 10.27], [0.0, 3.77, 10.44], [-2.03, 2.4, 11.12], [-2.03, 4.89, 11.33], [-2.03, 0.01, 11.24], [-2.03, 7.44, 11.5], [-4.06, 6.12, 12.09], [-4.06, 8.75, 12.4], [-4.06, 1.55, 12.61], [-2.03, 3.39, 13.37], [-2.03, 5.98, 13.58], [-2.03, 8.61, 13.89], [-4.06, 7.32, 14.65], [-4.09, 0.03, 14.68], [-4.08, 4.93, 14.67], [-4.08, 2.53, 14.82], [-2.03, 1.2, 15.42], [-2.04, 3.9, 15.68], [-2.04, 6.48, 16.0], [-4.05, 8.35, 16.97], [-0.01, 1.07, 17.16], [0.01, 3.69, 17.25], [-2.07, 2.36, 17.63], [-2.03, 4.89, 17.91], [1.96, 9.66, 17.93], [-2.04, 7.4, 18.22], [-4.03, 5.97, 18.77], [-3.86, 8.39, 19.51], [-4.18, 1.85, 19.83], [-1.71, 3.9, 20.06], [2.03, 6.04, 6.97], [2.03, 8.54, 7.48], [-8.12, 7.26, 7.78], [-8.12, 9.78, 8.03], [-8.12, 4.83, 7.67], [-8.12, 2.51, 8.26], [-10.15, 1.27, 8.63], [-10.16, 3.86, 8.85], [2.03, 6.32, 9.33], [-8.13, 8.22, 9.99], [-8.13, 1.04, 10.27], [-8.12, 3.77, 10.44], [-10.16, 2.4, 11.12], [-10.16, 4.89, 11.33], [-10.15, 0.01, 11.24], [2.03, 7.44, 11.5], [0.0, 6.12, 12.09], [0.0, 8.75, 12.4], [0.0, 1.55, 12.61], [-10.16, 3.39, 13.37], [2.03, 5.98, 13.58], [2.03, 8.61, 13.89], [-0.01, 7.31, 14.55], [-12.17, 0.03, 14.73], [0.01, 4.94, 14.7], [0.02, 2.54, 14.83], [-10.14, 1.22, 15.56], [-10.14, 3.92, 15.72], [2.01, 6.54, 15.97], [-0.12, 8.36, 16.84], [-8.08, 1.09, 17.17], [-8.1, 3.69, 17.28], [-10.13, 2.44, 17.74], [-10.09, 4.97, 17.96], [-6.14, 9.79, 18.21], [2.16, 7.32, 18.19], [0.04, 6.12, 18.59], [0.85, 8.57, 19.88], [-0.69, 1.51, 19.67], [1.52, 3.92, 20.08], [-8.19, 9.25, 31.06], [-6.92, 5.76, 31.07], [-6.07, 8.35, 31.5], [-8.98, 6.88, 31.45], [1.16, 6.19, 29.7], [1.94, 8.77, 29.56], [-5.74, 8.17, 29.4], [2.85, 6.95, 29.4], [-7.61, 7.72, 29.2], [-8.4, 5.14, 29.26], [-6.75, 5.73, 27.35], [3.86, 9.41, 27.37], [2.57, 7.06, 27.47], [-2.4, 0.76, 27.45], [-7.46, 7.44, 25.61], [-8.67, 5.09, 25.67], [2.87, 6.97, 25.46], [-5.74, 8.21, 25.45], [1.05, 6.49, 25.25], [2.24, 8.88, 25.28], [-8.15, 9.27, 23.63], [-6.83, 5.82, 23.68], [-6.11, 8.12, 23.12], [-9.0, 6.73, 23.38], [1.78, 4.91, 21.46], [1.56, 8.55, 21.78], [-8.23, 3.33, 21.6], [1.99, 6.77, 21.57], [-7.23, 7.5, 19.96], [-7.35, 4.94, 20.83], [-5.15, 1.9, 31.06], [0.19, 8.21, 31.07], [-3.02, 1.0, 31.5], [-1.87, 9.32, 31.45], [-3.91, 8.64, 29.7], [-7.2, 1.42, 29.56], [-2.69, 0.83, 29.4], [-2.23, 9.4, 29.4], [-4.56, 0.38, 29.2], [-1.29, 7.59, 29.26], [0.36, 8.18, 27.35], [-5.28, 2.07, 27.37], [-2.51, 9.51, 27.47], [-7.48, 3.21, 27.45], [-4.4, 0.13, 25.68], [-1.6, 7.64, 25.67], [-2.19, 9.47, 25.49], [-2.68, 0.88, 25.45], [-4.05, 9.01, 25.16], [-6.84, 1.52, 25.33], [-5.32, 2.14, 23.52], [0.25, 8.34, 23.74], [-3.19, 1.33, 23.23], [-1.88, 9.37, 23.21], [-3.85, 8.23, 21.46], [-7.56, 1.41, 21.45], [-0.8, 6.27, 21.61], [-2.31, 9.36, 21.22], [-4.82, 0.21, 20.06], [-0.57, 7.04, 19.94], [-10.22, 4.35, 31.06], [-8.95, 0.86, 31.07], [-8.1, 3.45, 31.5], [-11.01, 1.98, 31.45], [-0.87, 1.29, 29.7], [-0.09, 3.87, 29.56], [-7.77, 3.28, 29.4], [0.82, 2.06, 29.4], [-9.64, 2.83, 29.2], [-10.43, 0.25, 29.26], [-8.78, 0.83, 27.35], [1.83, 4.51, 27.37], [0.54, 2.17, 27.47], [-0.37, 5.65, 27.45], [-9.52, 2.53, 25.6], [-10.72, 0.16, 25.55], [0.83, 2.03, 25.41], [-7.77, 3.31, 25.51], [-0.95, 1.55, 25.03], [0.18, 3.91, 25.3], [-10.23, 4.5, 23.8], [-8.74, 0.94, 23.63], [-7.91, 3.46, 23.45], [-10.86, 1.81, 23.1], [-0.38, 0.4, 20.98], [-0.06, 3.1, 20.2], [-5.74, 7.9, 21.16], [-10.64, 1.05, 21.41], [-9.3, 2.84, 19.95], [-9.73, 0.24, 19.9], [-3.12, 6.8, 31.06], [-1.84, 3.31, 31.07], [-0.99, 5.9, 31.5], [-3.9, 4.43, 31.45], [-5.95, 3.74, 29.7], [-5.16, 6.32, 29.56], [-0.66, 5.73, 29.4], [-4.26, 4.51, 29.4], [-2.53, 5.27, 29.2], [-3.32, 2.7, 29.26], [-1.67, 3.28, 27.35], [-3.24, 6.96, 27.37], [-4.54, 4.62, 27.47], [-5.45, 8.1, 27.45], [-2.39, 5.02, 25.7], [-3.54, 2.64, 25.69], [-4.26, 4.56, 25.54], [-0.68, 5.8, 25.48], [-6.1, 4.14, 25.33], [-4.86, 6.47, 25.31], [-3.2, 7.25, 23.63], [-1.84, 3.44, 23.75], [-1.0, 6.17, 23.46], [-4.09, 4.26, 23.6], [-5.05, 2.9, 20.92], [-4.65, 5.57, 20.34], [-2.04, 0.73, 21.95], [-4.05, 4.98, 21.96], [-2.04, 4.57, 21.58], [-2.42, 2.18, 20.04]], "largest_force_eV_per_A": 0.034}, "notes_on_the_results": {"warnings": ["The joined cell has rearranged, moving an atom of O in LaCuO₃ by 1.9 Å, and another search could end elsewhere.", "The crystals have begun to react or mix, and the values include that. These atoms have lost at least half of their shortest bonds to their own crystal, and are bonded to the other: 10 O of LaCuO₃ (from Cu to Al).", "Alone, the slab of CuAl has rearranged, moving an atom of Al by 1.5 Å. Its bare levels are that slab's, and the work is measured against it."]}, "run_times": ["structure search with the learned potential PET-MAD and D3 (240 atoms): 1,380 s on 16 vCPUs (AMD EPYC).", "r²SCAN+rVV10 relaxation of a slab in our DFT code, 7 runs (120 to 240 atoms): 131 to 1,001 s each on 16 vCPUs (AMD EPYC).", "r²SCAN+rVV10 single point of a slab in our DFT code, 3 runs (240 atoms): 445 to 625 s each on 60 vCPUs (Intel Xeon).", "r²SCAN+rVV10 single point of a slab in our DFT code, 4 runs (120 atoms): 212 to 328 s each on 16 vCPUs (AMD EPYC, Intel Xeon)."]}